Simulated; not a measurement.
{"formula": "Mg2HgS3", "space_group": "Fdd2", "property": "point defect", "of": {"defect": "interstitial H"}, "method": {"name": "HSE06 supercell at one k-point, with the atoms held where r²SCAN left them after a search in PBEsol, and corrected for its size", "program": "VASP 6.6.1, with our DFT code for the band gap and the permittivities, and pydefect 0.10.1 for the correction"}, "notes": ["Charges from +1 to −1 were calculated, in a supercell of 72 atoms whose images lie 11.5 Å apart. There, at one mean-value k-point, away from Γ, VASP relaxed eleven defect structures with PBEsol, and then, with r²SCAN, the best at each charge that the defect held. A relaxation stops, often at its first step in the second functional, once it is predicted to gain under 4 meV more in the first or 8 meV in the second, and that gain is counted. One that runs out of steps may have up to 50 meV left. The size correction (after Kumagai and Oba) uses a static permittivity of 9.1 to 9.9 by axis.", "VASP then ran HSE06 on four of the defect's structures and on the perfect cell, with the atoms held. Those are the states that were stable in r²SCAN or might become so, and the hybrid hasn't tested any other charge. The valence-band top is the perfect cell's highest level, moved by r²SCAN's step from its k-point to the true top, and the gap of 2.7 eV is HSE06's by our DFT code. These values leave out spin–orbit coupling, which hardly changes the ground state's gap.", "Only its likeliest places were calculated, so a lower one may have been missed. Only the nearest neighbours are listed, so longer bonds may be left out.", "The remaining notes are on the crystal's structure and ground state.", "The gap in r²SCAN is typically 20 to 30% too narrow, by our tests."], "caution": "Some of these results are doubtful; see the notes after them.", "values": {"host_band_gap_eV": 2.75, "stable_charges": null, "transition_levels": [{"charges": "+1/-1", "above_valence_band_eV": null, "below_conduction_band_eV": null}]}, "structure": {"cell": {"a": 8.116, "b": 24.353, "c": 11.504}, "sites": [["Mg", "8a", 0, 0, 0], ["Mg", "8a", 0, 0, 0.4986], ["Mg", "16b", 0.0015, 0.1657, 0.4978], ["Hg", "16b", 0.0004, 0.3312, 0.4989], ["S", "16b", 0, 0.2455, 0.3684], ["S", "16b", 0.0102, 0.0811, 0.875], ["S", "16b", 0.0092, 0.4173, 0.8775]], "relaxed_in": "r²SCAN", "starting_structure": "a calculated one from the Alexandria database"}, "ground_state": {"method": "r²SCAN", "program": "our DFT code", "energy_above_hull_meV_per_atom": 34, "magnetic_order": "none"}, "notes_on_the_results": {"notes": ["As the Fermi level rises through the gap, the defect's charge seems to go from +1 to −1. (+1/−1) isn't settled: at a charge of 0, the study in r²SCAN, with self-interaction taken out, traps its electron, and the hybrid binds it less than that study does, and by under 0.6 eV if at all, on a structure from that study. Whatever that state's energy, the charges +1 and −1 cross 2.38 eV above the valence-band top and 0.36 eV below the conduction-band bottom, so the donor level is at least that deep. The charge of −1 may not be stable at all, since the state at a charge of 0 may lie lower.", "Counting from the valence-band top, the study from r²SCAN's energies, in the same gap, has (+1/0) at 2.29 eV; (0/−1) at 2.36 eV. That study's energy at a charge of 0 isn't plain r²SCAN's, whose self-interaction tends to spread a carrier. The trapped electron's energy is taken from its orbital, as calculated in the same structure without that carrier. Not all of that study's levels are settled.", "At a charge of +1, it has 1 S at 1.33 Å. At a charge of −1, it has 3 Mg at 1.99 to 2.02 Å.", "With self-interaction taken out, the study in r²SCAN traps an electron 0.45 eV from the conduction-band bottom, at a charge of 0. Methods can differ by half an eV or more on such a carrier, even on one structure.", "These further numbers aren't settled. A state at a charge of 0 isn't counted, since a carrier is bound less than in r²SCAN with its self-interaction taken out. If it is counted, then by HSE06's own states, at +1, 0 and −1, (+1/0) lies 0.01 eV inside the conduction band.", "HSE06 often makes so wide a gap too narrow, by a few tenths of an eV or, in the widest, by over 2 eV, so levels may lie further from one edge or both than is given, and one just inside the true gap may be missed."], "on_the_method": {"known_error": "This sort of defect wasn't checked systematically, but donors' levels deeper than 0.1 eV were 0.3 eV from measured ones on average, and anion vacancies' 0.5 eV."}}, "run_times": {"this_property": ["Our DFT code, r²SCAN single point (24 atoms, 25 k-points): 18 s on 4 vCPUs (AMD EPYC).", "Our DFT code, HSE06 single point (24 atoms, 25 k-points): 1.7 min on 32 vCPUs (AMD EPYC).", "Our DFT code, r²SCAN single point with band energies (24 atoms, 32 k-points, bands at 4 k-points): 32 s on 4 vCPUs (AMD EPYC).", "Our DFT code, r²SCAN DFPT Γ-point phonons, permittivity and Born charges with their ground state (24 atoms, 32 k-points, further k-points of its own for the field's response): 3.4 min on 16 vCPUs (AMD EPYC).", "pydefect, finite-size charge corrections, 20 runs: 2 to 6 s each on 4 vCPUs (AMD EPYC), summing to 59 s.", "Its runs, timed or not, include those on the perfect crystal, and the semilocal search for the defect's structures."]}}